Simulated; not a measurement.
{"formula": "Bi4Ge3O12", "space_group": "I-43d", "property": "the elastic constants, and the bulk, shear and Young's moduli", "method": {"name": "small strains, starting from the crystal as relaxed in vdW-DF3-opt2", "program": "VASP 6.6.1", "run_in": "vdW-DF3-opt2", "as_run": ["VASP strained the relaxed crystal, in vdW-DF3-opt2."], "in_general": "The cell is strained slightly along each independent direction, its atoms are relaxed, and the elastic constants are read from the stresses, in the ground state's own method and magnetic order. The moduli are Hill's means for a dense polycrystal at 0 K. They say how a perfect crystal gives at first, and nothing of when it yields or breaks. Our DFT code, VASP or ABINIT gives the forces and stresses, and our own scripts fit the constants to them. Outside our DFT code they also relax the atoms, and they correct VASP's stress for its cutoff."}, "notes": ["VASP strained the relaxed crystal, in vdW-DF3-opt2."], "structure": {"cell": {"a": 10.535}, "sites": [["Bi", "16c", 0.0844, 0.0844, 0.0844], ["Ge", "12a", 0.375, 0, 0.25], ["O", "48e", 0.0401, 0.1253, 0.677]], "relaxed_in": "vdW-DF3-opt2", "starting_structure": "a measured one from the Crystallography Open Database"}, "values": {"bulk_modulus_in_GPa": 58, "shear_modulus_in_GPa": 43, "Young's_modulus_in_GPa": 103}, "notes_on_the_results": {"notes": ["Elastic constants in GPa (atoms relaxed under strains of about 1%): C₁₁ = 119, C₁₂ = 26.8, C₄₄ = 40.9.", "A polycrystal, by Hill's mean: bulk modulus 57.7 GPa, shear modulus 43.0 GPa, Young's modulus 103 GPa, Poisson's ratio 0.20."]}, "run_times": {"this_calculation": ["The learned potential PET-OMat, finite-difference Hessian to precondition DFT's relaxation, 3 runs (38 atoms): 10 to 15 s each on 4 vCPUs (AMD EPYC), summing to 39 s.", "VASP, vdW-DF3-opt2 relaxation in a fixed cell for the elastic constants, 3 runs (38 atoms, 32 k-points): from 6.1 min (2 steps) to 25 min (3 steps) on 32 vCPUs, summing to 44 min.", "Together these used 24 vCPU-hours."]}}